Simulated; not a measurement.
{"molecule": "Sn(NMe2)4", "what": "The cross section and rate for the ionisation of tetrakis(dimethylamido)tin (TDMASn) by electrons, with its polarisability, in the gas", "formula": "C8H24N4Sn", "ligands": {"NMe2": "dimethylamido"}, "about": "Each species is calculated as one molecule in vacuum, in its lowest form found. Molecules are chosen to fill series, and some have never been made.", "series": ["The ions of M(NMe2)4, in the gas", "The ions of Sn(NMe2)3X, in the gas", "The ions of SnX4, in the gas", "The ions of SnH₄₋ₙ(NMe2)ₙ, in the gas", "The ions of SnMe₄₋ₙ(NMe2)ₙ, in the gas", "The ions of SnCl₄₋ₙ(NMe2)ₙ, in the gas", "The ions of Sn(NMe2)ₙ, in the gas"], "method": {"structure": "The lowest form found of the neutral, a singlet, from starts that the learned potential OrbMol-v2 proposed. It was relaxed in ωB97X-D3(BJ), in PySCF.", "cross_section": "The binary-encounter-Bethe (BEB) model of Kim and Rudd (Phys. Rev. A 50, 3954), a formula with no fitted constant, on the binding and kinetic energies of Hartree–Fock orbitals from PySCF 2.15.1. Those are in def2-TZVP. The level with the largest share (98%) of the orbital that ωB97X-D3(BJ)'s ion lacks is moved to ωB97M-V's vertical ionisation energy, as is any that lies above that, and the others keep Hartree–Fock's energies, which are often too deep. The rates depend strongly on those levels, so they're rougher than the peak. It's the total over all the ions that a collision gives, but leaves out excitation followed by autoionisation. Orbitals of like energies are listed together. Atoms beyond Ne have that basis uncontracted, and SBKJC core potentials, after Huo and Kim (Chem. Phys. Lett. 319, 576). Ionisation from those cores is left out.", "on_G₀W₀'s_levels": "The same sum, on ωB97X-D3(BJ)'s orbitals in that basis, with their binding energies from PySCF's G₀W₀ (density-fitted, by analytic continuation), and with no level moved. Each estimates a band of the photoelectron spectrum, without spin–orbit coupling, though beyond about 20 eV a real band often breaks up into satellites. Levels that DFT puts deeper than 40 eV only keep DFT's energies, and are marked so. A level's make-up is Löwdin's, in the free atoms' orbitals.", "dipole_and_polarisability": "ωB97M-V without its VV10 term, in PySCF, with all electrons in x2c-TZVPPall and diffuse functions. The polarisability is the electronic part alone, from the dipole in small static fields."}, "checks_against_measurements": ["On 13 measured peak cross sections of main-group molecules (etchants, CO2 and halides of Si, Ga, Ge and Sn), BEB on Hartree–Fock's levels is off by a mean of 1.54 Å² (20.6%), and it misses the limits that were set beforehand (20% in values, 50% in their differences, and 85% of those with the right sign). Its mean signed error is -9.8%, and its largest is 3.71 Å². Its differences between related molecules are 38% off, and 10 of the 11 that are clearly not zero have the right sign. On those 13, BEB on G₀W₀'s levels is off by 22.7%, and misses the limits too. On 7 more (alcohols, oxides of nitrogen and C2H2), which are too few to judge, the two are off by 12.5% and 20.6%, or 16.1% and 19.5% with a rough value for SiMe4.", "The rates, and the cross sections away from the peak, aren't checked.", "On 240 measured photoelectron bands up to 20 eV, of 50 small closed-shell molecules with no metal (matched in order), G₀W₀ is off by a mean of 0.24 eV (1.6%) and at most 1.0 eV, which passes the limit of 3% that was set beforehand. On 58 measured first bands of closed shells, many with heavy atoms, G₀W₀ is off by a mean of 0.15 eV (1.3%) and at most 0.5 eV, which passes the limit of 3% that was set beforehand. Radicals' aren't checked.", "On 16 measured polarisabilities (of hydrides, halides, three metallocenes and OsO4), ωB97M-V is off by a mean of 0.31 Å³ (3.6%), which passes the limit of 6% that was set beforehand, as do its trends. It had no case like this one, so this counts as unchecked."], "vertical_ionisation_energy_eV": {"ωB97M-V": 7.66, "PBE0-D3(BJ)": 7.22, "r²SCAN-D4": 6.75, "B2GP-PLYP-D3(BJ)": 7.44}, "Hartree–Fock_orbitals_[binding_eV,kinetic_eV,electrons]": [[9.0, 42.8, 4, "moved to the ionisation energy"], [9.6, 41.4, 2], [10.2, 37.5, 2], [11.7, 39.6, 2], [12.4, 37.0, 4], [13.7, 33.4, 6], [13.8, 34.4, 2], [14.4, 27.9, 6], [14.6, 26.9, 4], [15.9, 34.8, 6], [16.1, 28.3, 2], [16.2, 32.7, 2], [16.5, 26.7, 4], [17.1, 26.5, 8], [18.6, 27.7, 2], [22.3, 38.6, 6], [23.1, 34.0, 2], [25.6, 36.7, 8], [32.0, 45.9, 8], [306.0, 436.0, 16], [422.6, 601.9, 8]], "BEB_cross_section_Å²": {"8 eV": 0.135, "10 eV": 1.03, "12 eV": 2.28, "15 eV": 4.96, "20 eV": 12.1, "30 eV": 23.1, "50 eV": 32.6, "70 eV": 34.6, "100 eV": 33.8, "200 eV": 26.8, "500 eV": 15.7, "1000 eV": 9.51}, "its_peak": {"eV": 75, "Å²": 34.7}, "BEB_rate_coefficient_for_Maxwellian_electrons_m³_per_s": {"kT = 2 eV": {"value": 1.3e-15, "with_the_methods'_highest_and_lowest_ionisation_energies": [1.3e-15, 2.2e-15]}, "kT = 3 eV": {"value": 8.3e-15, "with_the_methods'_highest_and_lowest_ionisation_energies": [8.3e-15, 1.1e-14]}, "kT = 5 eV": {"value": 4.7e-14, "with_the_methods'_highest_and_lowest_ionisation_energies": [4.7e-14, 5.5e-14]}, "kT = 10 eV": {"value": 2.4e-13, "with_the_methods'_highest_and_lowest_ionisation_energies": [2.4e-13, 2.5e-13]}}, "on_G₀W₀'s_levels": {"G₀W₀_levels_[binding_eV,kinetic_eV,electrons,make-up]": [[7.9, 44.0, 4, "76% N 2p"], [8.5, 42.6, 2, "73% N 2p"], [9.1, 38.2, 2, "63% N 2p, 21% H 1s"], [10.8, 40.6, 2, "50% N 2p"], [11.5, 37.9, 4, "42% N 2p, 24% C 2p"], [12.9, 34.0, 8, "53% C 2p, 34% H 1s"], [13.5, 28.3, 6, "53% C 2p, 36% H 1s"], [13.8, 27.5, 4, "59% C 2p, 37% H 1s"], [14.7, 35.9, 6, "49% C 2p, 29% N 2p"], [15.0, 33.9, 2, "49% C 2p, 26% N 2p"], [15.1, 27.5, 6, "53% C 2p, 26% H 1s"], [15.6, 25.5, 4, "50% C 2p, 22% H 1s"], [15.8, 28.2, 4, "46% C 2p, 24% N 2p"], [17.1, 29.2, 2, "33% C 2p, 30% N 2p"], [19.8, 39.8, 6, "32% H 1s, 23% C 2s"], [20.4, 33.4, 2, "25% H 1s, 23% C 2s"], [22.7, 37.9, 8, "48% C 2s, 31% H 1s"], [27.2, 46.6, 8, "43% N 2s, 26% C 2s"], [279.9, 435.5, 16, "99% C 1s", "DFT's"], [391.5, 601.4, 8, "100% N 1s", "DFT's"]], "BEB_cross_section_Å²": {"8 eV": 0.0191, "10 eV": 1.16, "12 eV": 2.7, "15 eV": 6.29, "20 eV": 14.9, "30 eV": 27.3, "50 eV": 37.2, "70 eV": 39.1, "100 eV": 37.8, "200 eV": 29.7, "500 eV": 17.3, "1000 eV": 10.4}, "its_peak": {"eV": 72, "Å²": 39.1}, "BEB_rate_coefficient_for_Maxwellian_electrons_m³_per_s": {"kT = 2 eV": 1.5e-15, "kT = 3 eV": 1e-14, "kT = 5 eV": 5.7e-14, "kT = 10 eV": 2.8e-13}, "agreement": "Its first level, at 7.95 eV, is 4% above ωB97M-V's vertical ionisation energy. Its peak is 13% above that on Hartree–Fock's levels, and its rate at kT = 3 eV is 20% above theirs."}, "in_ωB97M-V": {"dipole_moment_D": 0.0, "mean_polarisability_Å³": 25.7}, "atoms_in_ωB97X-D3(BJ)_Å": "Sn 0.000 0.000 0.000; C 2.170 1.996 -0.398; N 0.937 1.750 0.327; C 0.112 2.938 0.454; H 2.743 1.064 -0.516; H 2.807 2.715 0.152; H 2.000 2.418 -1.411; H -0.140 3.396 -0.526; H -0.833 2.700 0.966; H 0.632 3.710 1.051; C -2.071 0.481 -2.082; N -0.879 -0.294 -1.785; C -0.013 -0.456 -2.939; H -2.676 0.623 -1.173; H -1.842 1.485 -2.496; H -2.700 -0.044 -2.826; H 0.900 -1.006 -2.663; H 0.297 0.512 -3.387; H -0.526 -1.033 -3.732; C 2.348 -1.334 1.245; N 1.439 -1.401 0.116; C 1.079 -2.762 -0.236; H 2.559 -0.287 1.511; H 3.312 -1.818 0.998; H 1.951 -1.839 2.151; H 1.971 -3.327 -0.568; H 0.352 -2.769 -1.064; H 0.631 -3.324 0.611; C -2.449 -1.146 1.241; N -1.496 -0.056 1.343; C -1.178 0.287 2.717; H -2.627 -1.407 0.186; H -3.421 -0.855 1.684; H -2.112 -2.065 1.765; H -0.791 -0.575 3.300; H -2.078 0.659 3.243; H -0.418 1.083 2.752", "run_times": ["ωB97X-D3(BJ) relaxations of a neutral species, with its vibrations, and its single points in four functionals and with spin–orbit coupling, and its ions at that structure, its Hartree–Fock orbitals and its dipole in small fields, in PySCF (37 atoms): 4,886 s on 16 vCPUs (AMD EPYC).", "ωB97X-D3(BJ) single points of a neutral and its cation, with the neutral's Hartree–Fock orbitals and G0W0 levels, in PySCF (37 atoms): 639 s on 32 vCPUs (AMD EPYC)."]}